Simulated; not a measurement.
{"formula": "Cu4GaAl", "space_group": "C2/m", "property": "orbital make-up of the electronic states", "method": {"name": "r²SCAN, with Löwdin's projections of the states", "program": "our DFT code", "known_error": "In our tests on 61 crystals, our DFT code and VASP agreed within 0.05 eV on a centre and 1 point on a share nine times in ten, but another choice of orbitals often changes a share by 10 to 60% of itself, and typically moves a centre by 0.1 eV, or by 0.3 for an early metal's d and 0.7 for a metal's p."}, "notes": ["Our DFT code projects the states on free atoms' orbitals, made orthogonal by Löwdin's method, and our own script averages over energy, so counts and shares are approximate.", "A shell's centre is the mean energy of the middle 80% of its filled states, over all its element's atoms, and its marks are the means around their 10% and 90% points. Its count includes its share of the bonds, so a formally empty shell has one too.", "Energies are from the Fermi level, and states are counted down to −12 eV, or −17 for Ga 4s, Ga 4p and Al 3p. A shell may have gaps between its marks, so its centre is a mean and needn't be a level. Weight in a distant band can pull a mark far out, and the centre too.", "Densities of states are of both spins, and are converged to about 5%, except beside narrow peaks and in dips. Those at the Fermi level are averaged over about 0.1 eV, so beside a steep edge they take in its tail.", "The rest of the states lies in shells that aren't named, such as most elements' outer s, or in no orbital, as between the atoms. Most metals' empty p shells aren't projected on, so their neighbours' counts and shares take in part of that weight."], "structure": {"cell": {"a": 8.429, "b": 3.4, "c": 5.481, "beta": 108.93}, "sites": [["Cu", "4i", 0.3322, 0, 0.6645], ["Cu", "4i", 0.3335, 0, 0.1683], ["Ga", "2a", 0, 0, 0], ["Al", "2c", 0, 0, 0.5]], "relaxed_in": "r²SCAN", "starting_structure": "a calculated one from the Alexandria database"}, "values": {"filled_shells": {"Cu 3d": {"electrons_per_atom": 9.7, "centre_eV": -3.67, "lower_mark_eV": -5.0, "upper_mark_eV": -2.5}, "Ga 4s": {"electrons_per_atom": 1.2, "centre_eV": -7.47, "lower_mark_eV": -10.5, "upper_mark_eV": -1.6}, "Ga 4p": {"electrons_per_atom": 2.8, "centre_eV": -4.3, "lower_mark_eV": -8.2, "upper_mark_eV": -0.8}, "Al 3p": {"electrons_per_atom": 2.7, "centre_eV": -4.43, "lower_mark_eV": -8.6, "upper_mark_eV": -0.8}}, "states_at_the_fermi_level_per_eV_per_atom": 0.22, "mean_states_per_eV_per_atom_in_ranges_from_the_fermi_level": {"−1.5 to 0 eV": 0.29, "−0.3 to 0 eV": 0.24, "0 to 0.3 eV": 0.21, "0 to 1.5 eV": 0.24}, "shares_at_the_fermi_level_percent": {"Ga 4p": 22, "Al 3p": 21, "Cu 3d": 21, "Ga 4s": 5, "the rest": 31}, "states_at_the_fermi_level_per_eV_per_atom_of_its_element": {"Cu 3d": 0.067, "Ga 4s": 0.06, "Ga 4p": 0.28, "Al 3p": 0.28}}, "ground_state": {"method": "r²SCAN", "program": "our DFT code", "energy_above_hull_meV_per_atom": 36, "magnetic_order": "none"}, "notes_on_the_results": {"notes": ["Within 1.5 eV of the Fermi level the density of states, per eV and atom and averaged over about 0.1 eV, is highest (0.38) at the lower end of that range. Within 1.5 eV of the Fermi level it is lowest (0.20) at +0.40 eV."]}, "run_times": {"this_property": ["Our DFT code, r²SCAN single point with density of states (6 atoms, 847 k-points, 5,733-point k-mesh for the density of states): 23 s on 16 vCPUs (AMD EPYC)."]}}